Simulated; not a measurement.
{"formula": "Ca2Pd2In", "space_group": "C2/c", "property": "surface energy and work function", "of": {"face": "(1 1 0)", "terminations": ["Pd, with Ca at 0.34 Å beneath it as cut", "2 Ca, with Pd at 1.13 Å beneath it as cut"]}, "method": {"name": "r²SCAN on a slab", "program": "dft", "known_error": "In our r²SCAN tests, work functions were 0.2 eV too low on average and up to 0.7 (37 faces of 16 crystals), and five elements' mean surface energies within 21% of measurement; compounds' are untested."}, "notes": ["The surface stress is rough: in our test on one face of a metal, it went from 0.8 to 1.9 N/m with the mesh and the thickness.", "The cut breaks 17.3 Ca–Pd (3.04 to 3.24 Å), 12.9 Ca–In (3.41 to 3.46 Å), 8.6 Ca–Ca (3.66 to 3.79 Å) and 2.2 Pd–Pd (2.70 Å) bonds per nm², for the two new faces together.", "The slab's two sides differ, so its energy and stress are their means, and any pair of numbers is in the order of the terminations.", "The slab is bare and stoichiometric. A learned potential (PET-OMat) chose its cut and starting positions, from which r²SCAN relaxed it, with its middle held. A reconstruction may have been missed, and no other thickness was tried."], "structure": {"cell": {"a": 10.15, "b": 5.73, "c": 8.159, "beta": 104.76}, "sites": [["Ca", "8f", 0.1489, 0.1472, 0.1494], ["Pd", "8f", 0.1337, 0.362, 0.5028], ["In", "4e", 0, 0.652, 0.25]], "relaxed_in": "r²SCAN", "starting_structure": "a calculated one from the Materials Project", "slab": {"atoms": 30, "thickness_A": 14.8, "surface_cell": {"a": 5.83, "b": 8.16, "gamma": 102.8}}}, "values": {"mean_surface_energy_J_per_m2": 0.98, "work_function_eV": [3.41, 2.76], "mean_tensile_surface_stress_averaged_over_directions_N_per_m": 0.6, "outer_atoms_move_out_from_slab_middle_A": [{"Pd": -0.23}, {"Ca": -0.13}]}, "ground_state": {"method": "r²SCAN", "program": "dft", "energy_above_hull_meV_per_atom": 0, "magnetic_order": "none"}, "notes_on_the_results": {"notes": ["Another cut of this face gives 0.92 J/m²."]}, "run_times": {"this_property": ["The learned potential PET-OMat, first guess at the structure, which DFT may not use (10 atoms): 6 s on 4 vCPUs (AMD EPYC).", "The learned potential PET-OMat, screening and relaxations of candidate slabs, 4 runs (at most 112 atoms): from 39 s (1 face) to 3.0 min (15 faces) on 16 vCPUs (AMD EPYC), summing to 5.7 min.", "r²SCAN relaxation in a fixed cell, 5 runs (cell with vacuum): from 47 s to 1.9 min (both of those: 30 atoms, 35 k-points, 4 steps) on 16 vCPUs (AMD EPYC), summing to 6.3 min.", "r²SCAN single point, 9 runs: from 24 s (10 atoms, 900 k-points) to 2.9 min (40 atoms, 60 k-points, cell with vacuum) on 16 vCPUs (AMD EPYC), summing to 12 min.", "Together these used 6.4 vCPU-hours.", "These runs were for 5 cuts of its faces together."]}}